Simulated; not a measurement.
{"formula": "TlMgSbCl6", "space_group": "P312", "property": "relaxed structure and formation energy", "method": {"name": "r²SCAN+rVV10", "program": "our DFT code"}, "notes": ["A learned potential took the relaxation's first steps, and DFT finished it. No distortion of lower symmetry was looked for, except any that an order of spins or orbitals brings, so the crystal may be unstable against one.", "The values with spin–orbit coupling rest on a further run, with no atom moved. All the others leave it out. In our tests on six compounds, our DFT code and VASP differed by 0.01 eV per atom on average in the coupling's effect on the formation energy.", "The hull is built from a list of measured and predicted phases of these elements, in the same method. Most of those were relaxed by a learned potential and then loosely by DFT, which in a few left the potential's cell as it was.", "Without spin–orbit coupling, which lowers free atoms of Tl, Pb, Bi and Po, the cohesive energy is too high.", "Our list of phases has no other structure of this formula, so none was compared.", "Without spin–orbit coupling, the gap in r²SCAN+rVV10 of a halide of Tl or Pb is typically about 10% too narrow.", "With spin–orbit coupling a gap in r²SCAN+rVV10 is usually too narrow, so it needn't be nearer the real one than the gap without."], "values": {"formation_energy_eV_per_atom": -1.466, "energy_above_hull_meV_per_atom": 50, "cohesive_energy_eV_per_atom": 3.11, "band_gap_eV": 3.34, "gap_is_direct": false, "least_direct_gap_eV": 3.42, "density_g_per_cm3": 3.53, "volume_Å3_per_atom": 29.47, "magnetic_order": "none", "formation_energy_with_spin_orbit_eV_per_atom": -1.44, "band_gap_with_spin_orbit_eV": 3.09, "least_direct_gap_with_spin_orbit_eV": 3.29, "dimensions_of_bonding": 3, "is_polar": false, "nearest_neighbours_Å": {"Mg–Cl": 2.51, "Sb–Cl": 2.66, "Tl–Cl": 3.15}, "neighbours": {"Tl": "6 Cl at 3.15 Å [TlCl₆ octahedron, angles 87 to 95°]", "Mg": "6 Cl at 2.51 Å [MgCl₆ octahedron, angles 86 to 97°]", "Sb": "6 Cl at 2.66 Å [SbCl₆ octahedron, angles 80 to 97°]", "Cl": "1 Mg at 2.51 Å, 1 Sb at 2.66 Å and 1 Tl at 3.15 Å"}, "shortest_distances_of_other_pairs_Å": {"Mg–Sb": 3.88}, "lowest_mixture_of_other_formulas": [{"formula": "TlMgCl3", "space_group": "Pnma", "share_of_atoms": 0.556, "formation_energy_eV_per_atom": -1.85, "structure_is_from": "OQMD"}, {"formula": "SbCl3", "space_group": "Pnma", "share_of_atoms": 0.444, "formation_energy_eV_per_atom": -1.099, "structure_is_from": "the Materials Project"}], "energy_above_that_mixture_meV_per_atom": 50}, "structure": {"cell": {"a": 6.724, "c": 6.774}, "sites": [["Tl", "1a", 0, 0, 0], ["Mg", "1d", "1/3", "2/3", 0.5], ["Sb", "1f", "2/3", "1/3", 0.5], ["Cl", "6l", 0.0172, 0.3813, 0.7179]], "relaxed_in": "r²SCAN+rVV10", "before_relaxation": {"source": "a calculated one from the Alexandria database", "space_group": "P312", "cell": {"a": 6.806, "c": 7.098}, "sites": [["Tl", "1a", 0, 0, 0], ["Mg", "1d", "1/3", "2/3", 0.5], ["Sb", "1f", "2/3", "1/3", 0.5], ["Cl", "6l", 0.0161, 0.3791, 0.7082]]}}, "notes_on_the_results": {"notes": ["Through its 6 Cl, Tl shares corners with 6 Mg and 6 Sb. Through its 6 Cl, Mg shares edges with 3 Sb, and corners with 6 Tl. Through its 6 Cl, Sb shares edges with 3 Mg, and corners with 6 Tl.", "The formation energy is relative to hcp Tl, hcp Mg, rhombohedral Sb and Cl₂ molecules.", "No moments survive from a start with parallel spins.", "The band gap is indirect, from Γ to a point near k = (0.33, 0.33, 0.11). The least direct gap lies at Γ. Here k is in the reciprocal axes of the conventional cell."], "on_the_method": {"known_error": "On compounds with a large volume per atom in our tests, it missed measured formation enthalpies by 0.06 eV per atom and volumes by 1.7% on average. Its competing phases and elements may have used any of our builds. Put on one zero, their energies agreed within 0.13 meV per atom in nine of ten, but about one magnetic run in fifty ended in another state."}}, "run_times": {"relaxation_and_ground_state": ["The learned potential PET-MAD, first guess at the structure, which DFT may not use (9 atoms): 14 s on 4 vCPUs (Intel Xeon).", "Our DFT code, r²SCAN+rVV10 single point, 2 runs (9 atoms): 6 s (3×3×3 k-mesh) and 25 s (4×4×4 k-mesh, spin-polarised) on 4 vCPUs.", "Our DFT code, r²SCAN+rVV10 relaxation (9 atoms, 4×4×4 k-mesh, 8 steps): 25 s on 4 vCPUs (Intel Xeon).", "Our DFT code, r²SCAN+rVV10 relaxation (9 atoms, 150 k-points, 2 steps): 6 s on 16 vCPUs (Intel Xeon).", "Our DFT code, r²SCAN+rVV10 single point with band energies, 2 runs (9 atoms, 4×4×4 k-mesh): 14 s (bands at 9 k-points) and 16 s (bands at 35 k-points) on 4 vCPUs (Intel Xeon).", "Our DFT code, r²SCAN+rVV10+SOC single point with band energies, 2 runs (9 atoms, 3×3×3 k-mesh): 11 s (bands at 10 k-points) and 16 s (with a search for the band edges over many further k-points) on 16 vCPUs (Intel Xeon).", "Together these used 15 vCPU-minutes."]}}